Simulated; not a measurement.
{"formula": "Ta2WFe", "space_group": "Fm-3m", "property": "relaxed structure and formation energy", "method": {"name": "r²SCAN", "program": "dft", "known_error": "On magnetic metals in our tests, it missed measured formation enthalpies by 0.08 eV per atom and volumes by 2% on average. Its competing phases and elements may have used any of our builds. Put on one zero, their energies agreed within 0.13 meV per atom in nine of ten, but about one magnetic run in fifty ended in another state."}, "notes": ["A learned potential took the relaxation's first steps, and DFT finished it. No distortion of lower symmetry was looked for, except any that an order of spins or orbitals brings, so the crystal may be unstable against one.", "The values with spin–orbit coupling rest on a further run, with no atom moved and the spins started along c. All the others leave it out.", "The hull is built from a list of measured and predicted phases of these elements, in the same method. Most of those were relaxed by a learned potential and then loosely by DFT, which in a few left the potential's cell as it was.", "In our tests the cohesive energies of 22 transition metals missed by 0.4 eV per atom on average, and a compound carries its elements' errors in proportion.", "The states at the Fermi level are averaged over about 0.1 eV.", "The formation energy is relative to bcc Ta, bcc W and ferromagnetic bcc Fe.", "Our list of phases has no other structure of this formula, so none was compared.", "r²SCAN puts the magnetic metals Cr, Fe and Co too low in energy beside many of their compounds, so one that has been made can seem unstable, most of all where that element is among its competing phases. In our tests, the formation energies of CoSb, Co₂P, Zr₂Co, HfCo₂, FeGe, FeSi and Cr₃Si lay about 0.1 to 0.2 eV per atom above measured ones, but those of Pt's alloys with Cr or Fe (CrPt₃, FePt, FePt₃ and Fe₃Pt) lay about as far below.", "r²SCAN can give a metal moments that are too large, or that the real one lacks, and can choose the wrong order."], "caution": "Some of these results are doubtful; see the notes after them.", "values": {"formation_energy_eV_per_atom": -0.013, "energy_above_hull_meV_per_atom": 87, "cohesive_energy_eV_per_atom": 7.15, "band_gap_eV": 0.0, "states_at_fermi_level_per_eV_per_atom": 0.58, "unenhanced_sommerfeld_coefficient_mJ_per_K2_per_mol_of_atoms": 1.36, "density_g_per_cm3": 15.96, "volume_Å3_per_atom": 15.64, "magnetic_order": "antiferromagnetic", "kind_of_order_is_decided_in_this_method": false, "net_moment_μB_per_formula_unit": 0.0, "formation_energy_with_spin_orbit_eV_per_atom": -0.009, "band_gap_with_spin_orbit_eV": 0.0, "states_at_fermi_level_with_spin_orbit_per_eV_per_atom": 0.61, "dimensions_of_bonding": 3, "is_polar": false, "nearest_neighbours_Å": {"Ta–Fe": 2.73, "Ta–W": 2.73}, "neighbours": {"Ta": "4 Fe at 2.73 Å, 4 W at 2.73 Å and 6 Ta at 3.15 Å", "W": "8 Ta at 2.73 Å and 6 Fe at 3.15 Å", "Fe": "8 Ta at 2.73 Å and 6 W at 3.15 Å"}, "lowest_mixture_of_other_formulas": [{"formula": "Ta7Fe6", "space_group": "R-3m", "share_of_atoms": 0.542, "formation_energy_eV_per_atom": -0.089, "structure_is_from": "the Materials Project"}, {"formula": "Ta4W5", "space_group": "P-3m1", "share_of_atoms": 0.375, "formation_energy_eV_per_atom": -0.113, "structure_is_by_analogy": true}, {"formula": "TaW", "space_group": "Imma", "share_of_atoms": 0.083, "formation_energy_eV_per_atom": -0.107, "structure_is_from": "OQMD"}], "energy_above_that_mixture_meV_per_atom": 87}, "structure": {"cell": {"a": 6.302}, "sites": [["Ta", "8c", 0.25, 0.25, 0.25], ["W", "4a", 0, 0, 0], ["Fe", "4b", 0.5, 0.5, 0.5]], "relaxed_in": "r²SCAN", "before_relaxation": {"source": "a calculated one from the Alexandria database", "space_group": "Fm-3m", "cell": {"a": 6.319}, "sites": [["Ta", "8c", 0.25, 0.25, 0.25], ["W", "4a", 0, 0, 0], ["Fe", "4b", 0.5, 0.5, 0.5]]}}, "notes_on_the_results": {"notes": ["The relaxed crystal is itself among the listed phases, one built by analogy with a form of Ta₂MoFe.", "The magnetic order is undecided, since the lowest states are too close to rank with confidence."]}, "run_times": {"relaxation_and_ground_state": ["The learned potential PET-OMat, first guess at the structure, which DFT may not use (4 atoms): 6 s on 4 vCPUs (AMD EPYC).", "r²SCAN single point, 8 runs: from 6 s (4 atoms, 5×5×5 k-mesh, spin-polarised) to 64 s (8 atoms, 512 k-points, spin-polarised, light settings) on 4 vCPUs (Intel Xeon), summing to 3.0 min.", "r²SCAN single point, 2 runs (spin-polarised): 19 s (16 atoms, 256 k-points, light settings) and 44 s (8 atoms, 1,728 k-points) on 16 vCPUs (Intel Xeon).", "r²SCAN relaxation (4 atoms, 9×9×9 k-mesh, spin-polarised, 5 steps): 18 s on 4 vCPUs (Intel Xeon).", "r²SCAN relaxation, 3 runs (spin-polarised): from 13 s (8 atoms, 294 k-points, 5 steps) to 18 s (4 atoms, 3,456 k-points, 4 steps) on 16 vCPUs (Intel Xeon), summing to 46 s.", "r²SCAN single point, 2 runs (4 atoms, spin-polarised, light settings): 14 s (9×9×9 k-mesh) and 18 s (864 k-points) on 4 vCPUs (Intel Xeon).", "r²SCAN single point with band energies (8 atoms, 1,728 k-points, bands at 186 k-points, spin-polarised): 44 s on 16 vCPUs (Intel Xeon).", "r²SCAN single point with density of states (8 atoms, 245 k-points, 1,960-point k-mesh for the density of states, spin-polarised): 19 s on 16 vCPUs (Intel Xeon).", "r²SCAN+SOC single point with density of states (8 atoms, 245 k-points, 1,960-point k-mesh for the density of states): 59 s on 16 vCPUs (Intel Xeon).", "Together these used 77 vCPU-minutes."]}}